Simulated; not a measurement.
{"material": "bilayer NbOBr₂", "family": "bilayers of layered halides, oxides and other crystals", "design": {"layer": "NbOBr2"}, "joint": "bilayer NbOBr₂", "method": "Two layers in vacuum, at 0 K, with their atoms and lattice relaxed in r²SCAN+rVV10 (PAW, 500 eV, and 700 eV for the lattice). They are also pressed up to 1.2 Å closer and relaxed again, and the lower minimum is kept. Stiffnesses are those between the layers' centres of mass, with each plane of atoms free to move as a whole, and that for shear is the mean of two directions. The parted layers keep the joint's lattice. Where a crystal has two unlike gaps that alternate, only one is calculated. Band gaps are found on a k-mesh, where any spin–orbit shift is r²SCAN's, and any shift to HSE06 is interpolated from a mesh that may be coarser. Energies and forces have no spin–orbit coupling or dipole correction. No other stacking, magnetic order or charge-density wave is sought.", "check_against_measurements": {"summary": "The gap was compared with those of 43 bulk crystals (Crystallography Open Database), 36 of them with halogens outermost. On the 40 that gave a value it was 0.02 Å too wide on average, and 0.11 Å off in a change between two of them, against 1.0 Å for predicting none. Only three had gaps under 2 Å, which came out about 0.16 Å too narrow, and without them the error is 0.09 Å against 0.46. All but one had at most 8 atoms in a layer's cell, as only half of the list does. The comparison leaves out hydroxides, which are unchecked, and five layers with pnictogens outermost that had been compared earlier, one of which was 1.1 Å wider than its bulk crystal. The stiffnesses were compared with 13 crystals' each, nearly all from a bulk crystal's elastic constants or vibrations, which needn't be a bilayer's. A change in the shear stiffness was off by a factor of 2.3, against 2.7 for predicting none, and one in the normal stiffness by a factor of 2.6, which is no better than predicting none. Without that same pnictogen the factors are 1.5 and 1.9. The work of separation is unchecked.", "properties": {"gap between the layers": {"bar": "met", "least_change_taken_as_resolved": "0.35 Å"}}, "failed": {"normal stiffness": "an error in a change of 0.96 in the logarithm, against a bar of 0.25 and 0.88 for predicting no change"}}, "start": "The layers began as they lie in a library's structure of the crystal, in space group 5, which a learned potential had relaxed. Their gap began at 2.86 Å. Once relaxed, they were pressed 1.2 Å closer and relaxed again, which led to the same energy, within 0.002 J/m².", "spins": "The calculation has no spin polarisation, since parallel spins didn't lower the energy of one layer, as it began, by over 5 meV a cell.", "k_mesh": [14, 8], "values": {"normal_stiffness_GPa_per_nm": 40.7, "breathing_mode_per_cm": 26.4, "breathing_mode_share_of_rigid_motion": 0.99, "shear_stiffness_GPa_per_nm": 19.8, "shear_modes_per_cm": [17.4, 19.3], "gap_between_outermost_nuclei_angstrom": 2.558, "nearest_atoms": "Br–Br", "nearest_distance_angstrom": 3.71, "work_of_separation_J_per_m2": 0.229, "rigid_pull_angstrom_and_J_per_m2": [[-0.3625, 0.0392], [-0.1825, 0.0084], [-0.0025, 0.0], [0.1775, 0.0058], [0.3575, 0.0199], [0.5375, 0.0381], [0.7175, 0.0578], [0.8975, 0.0772], [1.0775, 0.0954]], "one_layer_as_it_lies_in_the_joint": {"method": "HSE06 plus r²SCAN's spin–orbit shift", "band_gap_eV": 1.85}, "bilayer": {"method": "HSE06 plus r²SCAN's spin–orbit shift", "band_gap_eV": 1.82}}, "structure_before_relaxing": {"lattice_angstrom": [[3.9786, 0.0, 0.0], [0.0, 7.1107, 0.0], [0.0, 0.0, 25.92]], "symbols": ["Nb", "O", "Br", "Br", "Nb", "Br", "Br", "O", "Nb", "O", "Br", "Br", "Nb", "Br", "Br", "O"], "positions_angstrom": [[1.99, 6.753, 9.441], [0.168, 6.801, 9.431], [2.213, 1.677, 7.657], [2.173, 5.217, 7.352], [1.99, 3.694, 9.443], [2.173, 5.23, 11.532], [2.213, 1.66, 11.226], [0.168, 3.646, 9.453], [0.001, 4.865, 16.477], [2.157, 4.914, 16.467], [0.224, 6.9, 14.694], [0.183, 3.329, 14.388], [0.001, 1.807, 16.479], [0.183, 3.343, 18.568], [0.224, 6.883, 18.263], [2.157, 1.759, 16.489]], "layer": [0, 0, 0, 0, 0, 0, 0, 0, 1, 1, 1, 1, 1, 1, 1, 1]}, "structure": {"lattice_angstrom": [[3.8742, 0.0, 0.0], [0.0, 7.005, 0.0], [0.0, 0.0, 25.92]], "symbols": ["Nb", "O", "Br", "Br", "Nb", "Br", "Br", "O", "Nb", "O", "Br", "Br", "Nb", "Br", "Br", "O"], "positions_angstrom": [[1.972, 6.645, 9.585], [0.155, 6.692, 9.585], [2.136, 1.642, 7.812], [2.108, 5.14, 7.486], [1.974, 3.641, 9.589], [2.113, 5.151, 11.682], [2.133, 1.635, 11.368], [0.156, 3.592, 9.598], [0.037, 4.791, 16.333], [2.093, 4.841, 16.325], [0.195, 6.798, 14.554], [0.176, 3.281, 14.24], [0.034, 1.787, 16.338], [0.171, 3.293, 18.436], [0.199, 6.79, 18.111], [2.092, 1.741, 16.337]], "layer": [0, 0, 0, 0, 0, 0, 0, 0, 1, 1, 1, 1, 1, 1, 1, 1]}, "run_times": ["r²SCAN+rVV10 single points, 2 runs (8 atoms): 18 to 26 s each on 16 vCPUs (AMD EPYC).", "r²SCAN+rVV10 relaxation of the lattice in the DFT code, 2 runs (16 atoms): 269 to 603 s each on 16 vCPUs (AMD EPYC).", "r²SCAN+rVV10 relaxation, 3 runs (8 to 16 atoms): 20 to 44 s each on 16 vCPUs (AMD EPYC).", "r²SCAN+rVV10 single points, 9 runs (16 atoms): 176 to 1,317 s each on 16 vCPUs (AMD EPYC, Intel Xeon).", "r²SCAN+rVV10 band edges, 4 runs (8 to 16 atoms): 13 to 29 s each on 16 vCPUs (AMD EPYC).", "r²SCAN spin–orbit band edges (8 atoms): 187 s on 16 vCPUs (Intel Xeon).", "HSE06 band edges, 2 runs (8 to 16 atoms): 300 to 488 s each on 16 vCPUs (Intel Xeon).", "r²SCAN spin–orbit band edges (16 atoms): 102 s on 60 vCPUs (AMD EPYC)."]}